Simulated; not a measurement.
{"formula": "CrZrTaO6", "space_group": "P4_2nm", "property": "dielectric response", "method": {"name": "r²SCAN+U (U = 1 eV on Cr) finite displacements for the vibrations and the Born charges, by forces and Berry phases, and HSE06 perturbation theory for the electronic permittivity, at 0 K, in its magnetic order and averaged over that order's domains", "program": "dft", "known_error": "In our tests of this method on magnetic insulators in which HSE06 gave a value, most of them with a U, the electronic permittivity was typically 5% from the measured one (12 crystals, whose mean errors reached 10%), and the static one typically 7% (15, many measured at room temperature, whose mean errors reached 21%)."}, "notes": ["Perturbation theory here doesn't take r²SCAN with spin, so the electronic permittivity is HSE06's, on the same structure.", "The indices and the reflectance, at normal incidence, hold well below the gap and above the vibrations, and the polarisability is by Clausius and Mossotti's relation. A single permittivity is a mean over directions, and the single index and the reflectance follow from the mean electronic permittivity. The principal indices are listed lowest first, and the birefringence is their spread.", "Tensors have x along a and y in the plane of a and b, and a Born tensor is that of the atom at its site's listed position, with a row for each direction of the field. An element's sites are numbered in the structure's order.", "The listed frequencies are harmonic, at Γ and transverse, with each degenerate set given once. Stability away from Γ wasn't calculated.", "The static permittivity is for a cell that keeps its shape, so it leaves out any part from a piezoelectric strain.", "The values leave out spin–orbit coupling.", "The remaining notes are on the crystal's structure and ground state.", "In our tests on oxides, the gap in r²SCAN with a U missed measured ones by 0.5 eV on average, and was about as often too wide as too narrow.", "r²SCAN+U can choose the wrong magnetic order, or give one to a crystal that really has none."], "structure": {"cell": {"a": 4.723, "c": 9.304}, "sites": [["Cr", "2a", 0, 0, 0], ["Zr", "2a", 0, 0, 0.3306], ["Ta", "2a", 0, 0, 0.6658], ["O", "4c", 0.1876, 0.1876, 0.833], ["O", "4c", 0.1988, 0.1988, 0.5095], ["O", "4c", 0.2008, 0.2008, 0.161]], "relaxed_in": "r²SCAN+U (U = 1 eV on Cr)", "starting_structure": "a calculated one from the Alexandria database"}, "values": {"static_permittivity": 26.7, "electronic_permittivity": 4.76, "ionic_permittivity": 21.9, "refractive_index": 2.18, "principal_refractive_indices": [2.137, 2.137, 2.265], "birefringence": 0.128, "reflectance_below_the_gap": 0.138, "electronic_polarisability_Å3_per_formula_unit": 13.8, "static_permittivity_tensor": [[25.1, 0, 0], [0, 25.1, 0], [0, 0, 29.8]], "electronic_permittivity_tensor": [[4.57, 0, 0], [0, 4.57, 0], [0, 0, 5.13]], "born_charges_e": [{"site": "Cr", "mean": 3.61, "tensor": [[3.4, -0.54, 0], [-0.54, 3.4, 0], [0, 0, 4.03]]}, {"site": "Zr", "mean": 5.95, "tensor": [[5.61, -0.76, 0], [-0.76, 5.61, 0], [0, 0, 6.63]]}, {"site": "Ta", "mean": 7.13, "tensor": [[6.78, -0.85, 0], [-0.85, 6.78, 0], [0, 0, 7.84]]}, {"site": "O1", "mean": -2.81, "tensor": [[-2.63, -1.41, -0.37], [-1.41, -2.63, -0.37], [-0.27, -0.27, -3.18]]}, {"site": "O2", "mean": -2.74, "tensor": [[-2.4, -1.19, 0.37], [-1.19, -2.4, 0.37], [0.26, 0.26, -3.41]]}, {"site": "O3", "mean": -2.8, "tensor": [[-2.86, -1.66, 0.21], [-1.66, -2.86, 0.21], [0.16, 0.16, -2.67]]}], "infrared_active_frequencies_cm-1": [56, 149, 200, 220, 271, 273, 283, 290, 322, 332, 378, 399, 447, 467, 487, 522, 528, 532, 561, 638, 690, 802], "permittivity_that_each_adds": [0.81, 0.37, 0.42, 5.58, 0.58, 3.62, 2.9, 1.38, 1.34, 0.37, 1.66, 0.12, 0.0, 0.93, 0.46, 0.02, 0.0, 1.32, 0.02, 0.0, 0.02, 0.0], "other_optical_frequencies_cm-1": [133, 138, 206, 238, 251, 327, 332, 386, 416, 431, 576, 615, 670, 716, 830], "highest_polar_longitudinal_frequency_cm-1": 803}, "ground_state": {"method": "r²SCAN+U", "program": "dft", "energy_above_hull_meV_per_atom": 32, "magnetic_order": "antiferromagnetic"}, "notes_on_the_results": {"notes": ["Of the 21.9 that the ions add to the mean permittivity, 5.58 comes from the vibration at 220 cm⁻¹ (kinetic energy 47% O, 33% Ta and 17% Cr), 3.62 from that at 273 cm⁻¹ (50% Ta and 39% O) and 2.90 from that at 283 cm⁻¹ (74% Zr and 19% O). The lowest vibration that adds 0.1 or more is at 56 cm⁻¹ (58% Ta and 40% Zr), and adds 0.81. The polar vibrations' mean frequency, weighted by what each adds and taken over inverse squares, is 200 cm⁻¹.", "The lowest optical vibration's kinetic energy is 58% Ta and 40% Zr, and the highest one's 99% O.", "For comparison, the crystal was relaxed again and calculated wholly in PBEsol, with a U of 2.8 eV on Cr. Its volume there is 0.7% smaller. Its gap on the k-mesh is then 2.27 eV. That gives a mean electronic permittivity of 5.77 and a static one of 27.8, with the lowest vibration at 53 cm⁻¹. That relaxation, and any run in PBEsol with phonons or Berry phases, count in this record's times, but not in its values."]}, "run_times": {"this_property": ["r²SCAN+U finite-difference Γ-point phonons with their ground state (36 atoms, 32 k-points, spin-polarised): 17 min on 16 vCPUs (AMD EPYC).", "r²SCAN+U single point with Berry-phase polarisation, 55 runs (36 atoms, 72 k-points, spin-polarised): 24 to 91 s each on 16 vCPUs, summing to 59 min.", "HSE06 single point (36 atoms, 12 k-points, spin-polarised): 48 s on 16 vCPUs (AMD EPYC).", "HSE06 DFPT permittivity and Born charges with their ground state (36 atoms, 12 k-points, further k-points of its own for the field's response, spin-polarised): 6.7 min on 32 vCPUs (AMD EPYC).", "PBEsol+U single point (36 atoms, 24 k-points, spin-polarised): 31 s on 4 vCPUs (AMD EPYC).", "PBEsol+U single point (36 atoms, 90 k-points, spin-polarised): 24 s on 16 vCPUs (AMD EPYC).", "PBEsol+U relaxation (36 atoms, 24 k-points, spin-polarised, 6 steps): 18 s on 16 vCPUs (AMD EPYC).", "PBEsol+U single point with band energies, 3 runs (36 atoms, 90 k-points, spin-polarised): from 33 s (bands at 20 k-points) to 71 s (bands at 75 k-points) on 16 vCPUs (AMD EPYC), summing to 2.4 min.", "PBEsol+U DFPT Γ-point phonons, permittivity and Born charges with their ground state (36 atoms, 32 k-points, further k-points of its own for the field's response, spin-polarised): 3.8 min on 16 vCPUs (AMD EPYC).", "Together these used 26 vCPU-hours."]}}